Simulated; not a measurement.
{"formula": "ZnS", "space_group": "P3m1", "property": "point defect", "of": {"defect": "In on Zn's site", "site": ["Zn", "1b", "1/3", "2/3", 0.3755]}, "method": {"name": "HSE06 supercell at one k-point, with the atoms held where r²SCAN left them after a search in PBEsol, and corrected for its size", "program": "VASP 6.6.1, with our DFT code for the band gap and the permittivities, and pydefect 0.10.1 for the correction"}, "notes": ["Only the nearest neighbours are listed, so longer bonds may be left out.", "The remaining notes are on the crystal's structure and ground state.", "The gap in r²SCAN is typically 20 to 30% too narrow, by our tests."], "caution": "Some of these results are doubtful; see the notes after them.", "values": {"host_band_gap_eV": 3.38, "stable_charges": null, "transition_levels": [{"charges": "+1/-1", "above_valence_band_eV": null, "below_conduction_band_eV": null}]}, "structure": {"cell": {"a": 3.81, "c": 24.91}, "sites": [["Zn", "1a", 0, 0, 0], ["Zn", "1a", 0, 0, 0.2504], ["Zn", "1a", 0, 0, 0.6253], ["Zn", "1b", "1/3", "2/3", 0.1251], ["Zn", "1b", "1/3", "2/3", 0.3755], ["Zn", "1b", "1/3", "2/3", 0.7502], ["Zn", "1c", "2/3", "1/3", 0.5004], ["Zn", "1c", "2/3", "1/3", 0.8751], ["S", "1a", 0, 0, 0.0937], ["S", "1a", 0, 0, 0.3442], ["S", "1a", 0, 0, 0.719], ["S", "1b", "1/3", "2/3", 0.2189], ["S", "1b", "1/3", "2/3", 0.4691], ["S", "1b", "1/3", "2/3", 0.8439], ["S", "1c", "2/3", "1/3", 0.594], ["S", "1c", "2/3", "1/3", 0.9688]], "relaxed_in": "r²SCAN", "starting_structure": "a calculated one from the Materials Project"}, "ground_state": {"method": "r²SCAN", "program": "our DFT code", "energy_above_hull_meV_per_atom": 0, "magnetic_order": "none"}, "notes_on_the_results": {"notes": ["Charges from +1 to −1 were calculated, in a supercell of 112 atoms whose images lie 10.1 Å apart. There, at one mean-value k-point, away from Γ, VASP relaxed 14 defect structures with PBEsol, and then, with r²SCAN, the best at each charge that the defect held. A relaxation stops, often at its first step in the second functional, once it is predicted to gain under 4 meV more in the first or 8 meV in the second, and that gain is counted. One that runs out of steps may have up to 50 meV left. The size correction (after Kumagai and Oba) uses a static permittivity of 8.5 to 8.6 by axis. Of three sites it is on the one that is lowest at a charge of +1, by 0.01 and 0.02 eV in PBEsol. Its other charges were started only there, and on another site its levels may differ. Of the eight sites that Zn has, only three were calculated.", "VASP then ran HSE06 on four of the defect's structures and on the perfect cell, with the atoms held. Those are the states that were stable in r²SCAN or might become so, and the hybrid hasn't tested any other charge. The valence-band top is the perfect cell's highest level, moved by r²SCAN's step from its k-point to the true top, and the gap of 3.4 eV is HSE06's by our DFT code.", "As the Fermi level rises through the gap, the defect's charge seems to go from +1 to −1. (+1/−1) isn't settled: at a charge of 0, the study in r²SCAN, with self-interaction taken out, traps its electron, and the hybrid binds it less than that study does, and by under 0.6 eV if at all, on a structure from that study. Whatever that state's energy, the charges +1 and −1 cross 3.13 eV above the valence-band top and 0.25 eV below the conduction-band bottom, so the donor level is at least that deep. The charge of −1 may not be stable at all, since the state at a charge of 0 may lie lower.", "Counting from the valence-band top, the study from r²SCAN's energies, in the same gap, has (+1/0) at 2.75 eV. That study's energy at a charge of 0 isn't plain r²SCAN's, whose self-interaction tends to spread a carrier. The trapped electron's energy is taken from its orbital, as calculated in the same structure without that carrier. Not all of that study's levels are settled.", "At a charge of +1, it has 4 S at 2.46 Å, where Zn had 4 S at 2.33 Å. At a charge of −1, it has 4 S at 2.72 to 2.93 Å and 1 Zn at 3.18 Å, where Zn had 4 S at 2.33 Å, and lies 0.6 Å off the site, and one S atom has moved 1.0 Å away from the defect's site.", "With self-interaction taken out, the study in r²SCAN traps an electron 0.64 eV from the conduction-band bottom, at a charge of 0. Methods can differ by half an eV or more on such a carrier, even on one structure.", "These further numbers aren't settled. A state at a charge of 0 isn't counted, since a carrier is bound less than in r²SCAN with its self-interaction taken out. If it is counted, then by HSE06's own states, at +1, 0 and −1, the metastable (+1/0) lies 0.23 eV below the conduction-band bottom.", "No starting structure put a second electron into the first one's distortion, so a state with two may lie lower than any here, which would deepen its level or add one.", "HSE06 often makes so wide a gap too narrow, by a few tenths of an eV or, in the widest, by over 2 eV, so levels may lie further from one edge or both than is given, and one just inside the true gap may be missed.", "Another form of this crystal is 1 meV per atom lower, so this one may be unstable to a distortion that this supercell can't hold."], "on_the_method": {"known_error": "Twenty donors' levels were 0.13 eV from measured ones on average, but the eight deeper than 0.1 eV were 0.3 off and the worst 1.2."}}, "run_times": {"this_property": ["Our DFT code, r²SCAN single point (16 atoms, 36 k-points): 10 s on 4 vCPUs (AMD EPYC).", "Our DFT code, HSE06 single point (16 atoms, 36 k-points): 42 s on 16 vCPUs (AMD EPYC).", "Our DFT code, r²SCAN single point with band energies (16 atoms, 144 k-points, bands at 4 k-points): 22 s on 4 vCPUs (AMD EPYC).", "Our DFT code, r²SCAN DFPT Γ-point phonons, permittivity and Born charges with their ground state (16 atoms, 98 k-points, further k-points of its own for the field's response): 89 s on 16 vCPUs (AMD EPYC).", "pydefect, finite-size charge corrections, 21 runs: 2 to 11 s each on 4 vCPUs, summing to 74 s.", "Its runs, timed or not, include those on the perfect crystal, and the semilocal search for the defect's structures."]}}